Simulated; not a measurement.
{"material": "Rh(111) on CaZrO₃(001) (orthorhombic perovskite structure)", "family": "metal films on oxides and halides", "design": {"metal": "Rh(111)", "substrate": "CaZrO3(001)"}, "interface": "Rh(111) on CaZrO₃(001) (orthorhombic perovskite structure)", "metal_structure": "fcc", "model": "A clean film on a clean face, at 0 K. It is strained to a common cell with at least six of its atoms to a layer, and never to a smaller one or a multiple of that, even where the two lattices match, so it usually meets the face at many different sites. The work of adhesion is the work to part them, or twice the metal's surface energy if that is less. The contact angle follows from it by the Young–Dupré equation.", "method": "r²SCAN+rVV10 with PAW at 450 eV, in the DFT code. The learned potential PET-MAD searched for the face's reconstruction and the film's placing, and DFT relaxed the lowest that it found, with the ceramic's lower half held and the film's outer layers rigid. There is no dipole correction. Each material's crystal and surface energy, and an insulator's band edges, were calculated once beforehand, and aren't among this design's timed runs.", "check_against_measurements": {"summary": "The work of adhesion was compared with published wetting, mostly read at second hand (Harding 1970, Ogino 1973, Li 1992, Gladkikh 2015, and others). Nearly all is of liquid drops, whose works were divided by 0.78, the median ratio of the liquids' measured tensions to the calculated surface energies. On 46 pairs, changes were 0.73 J/m² off, against 0.84 for predicting none, but changes of substrate alone were no better than predicting none, and Fe, Co and Ni on silica came out about 1 J/m² too low. So the least change is supported only for a change of metal. A single contact angle, fitted to all pairs, does better, at 0.60. Pairs that reacted in the laboratory were left out, though some are allowed here, such as Ti on MgO. The angle was not scored, and the height and the barrier are unchecked. Three pairs that were found later, on Y₂O₃ and BaTiO₃, were missed by 0.4 to 0.6 J/m², and leave those figures nearly as they are. Only 16 of the listed crystals were compared, so the rest are unchecked, as are films of Sb, Bi and compounds.", "properties": {"work of adhesion": {"bar": "missed, with an error in a change of 0.73 J/m² where at most 0.45 was allowed, and 73% of signs right where 80% were needed", "least_change_taken_as_resolved": "0.8 J/m²"}}, "failed": {"a work of adhesion's change between two substrates": "an error in a change of 0.68 J/m², against a bar of 0.45 and 0.60 for predicting no change"}}, "work_of_adhesion_J_per_m2": 1.57, "work_to_part_J_per_m2": 1.57, "work_to_part_before_sides_relax_J_per_m2": 2.31, "work_to_part_by_PET_MAD_J_per_m2": 1.09, "given_back_as_sides_relax_J_per_m2": {"film": 0.12, "ceramic": 0.62}, "contact_angle_degrees": 114, "metal_surface_energy_J_per_m2": 2.67, "ceramic_surface_energy_mean_of_both_faces_J_per_m2": 1.5, "first_layer_above_highest_ceramic_atom_angstrom": 1.77, "first_layer_to_nearest_ceramic_atom": {"Rh–O": {"least_angstrom": 2.03, "mean_angstrom": 2.61, "film_atoms": 15, "film_atoms_near_the_least": 7, "near_means_within_angstrom": 0.35}, "Rh–Ca": {"least_angstrom": 2.95, "mean_angstrom": 3.39, "film_atoms": 15, "film_atoms_near_the_least": 6, "near_means_within_angstrom": 0.35}, "Rh–Zr": {"least_angstrom": 2.79, "mean_angstrom": 3.38, "film_atoms": 15, "film_atoms_near_the_least": 5, "near_means_within_angstrom": 0.35}}, "in_the_top_angstrom_of_a_cell_of_the_bare_face": "4 O, 2 Ca and 2 Zr", "area_angstrom2": 92.0, "film_principal_strains": [0.0525, -0.0624], "angle_as_laid_between_film_shortest_in_plane_bond_and_face_shortest_repeat_degrees": 24.8, "k_mesh": [3, 2, 1], "electron_barrier_with_HSE06_edges_eV": 2.21, "ceramic_HSE06_gap_on_its_mesh_eV": 5.66, "barrier_range_over_the_middle_atoms_eV": 0.56, "barrier_definition": "The bulk's HSE06 conduction edge, lined up on the electrostatic potential at the slab's middle atoms, less the slab's r²SCAN+rVV10 Fermi level. The range is the span of those atoms' line-ups. That span is between single sites of a thin, relaxed slab, and isn't the mean's error. In 173 test designs the innermost atoms alone moved the mean by at most about 0.25 eV.", "bulk_HSE06_and_r2SCAN_edges_seconds_on_16_CPUs": 69, "crystals": ["CaZrO₃ is indexed in Pnma, with a = 5.755 Å, b = 7.991 Å, c = 5.565 Å, as DFT relaxed it. It started from the Crystallography Open Database's entry 1532747, which PET-MAD relaxed first."], "structure_relaxed_by_PET_MAD": {"cell_angstrom": [[0.0, 7.991, 0.0], [-11.511, 0.0, 0.0], [0.0, 0.0, 29.494]], "elements": ["O", "O", "O", "O", "O", "O", "Ca", "Ca", "Zr", "Zr", "Zr", "Zr", "Ca", "Ca", "O", "O", "O", "O", "O", "O", "O", "O", "O", "O", "O", "O", "Ca", "Ca", "Zr", "Zr", "Zr", "Zr", "Ca", "Ca", "O", "O", "O", "O", "O", "O", "O", "O", "O", "O", "O", "O", "Ca", "Ca", "Zr", "Zr", "Zr", "Zr", "Ca", "Ca", "O", "O", "O", "O", "O", "O", "O", "O", "O", "O", "O", "O", "Ca", "Ca", "Zr", "Zr", "Zr", "Zr", "Ca", "Ca", "O", "O", "O", "O", "O", "O", "Rh", "Rh", "Rh", "Rh", "Rh", "Rh", "Rh", "Rh", "Rh", "Rh", "Rh", "Rh", "Rh", "Rh", "Rh", "Rh", "Rh", "Rh", "Rh", "Rh", "Rh", "Rh", "Rh", "Rh", "Rh", "Rh", "Rh", "Rh", "Rh", "Rh", "Rh", "Rh", "Rh", "Rh", "Rh", "Rh", "Rh", "Rh", "Rh", "Rh", "Rh", "Rh", "Rh", "Rh", "Rh", "Rh", "Rh", "Rh", "Rh", "Rh", "Rh", "Rh", "Rh", "Rh", "Rh", "Rh", "Rh", "Rh", "Rh", "Rh"], "positions_angstrom": [[-0.846, 3.932, 5.5], [-6.602, 3.932, 5.5], [-0.846, 0.064, 5.5], [-6.602, 0.064, 5.5], [-3.098, 5.993, 5.687], [-8.854, 5.993, 5.687], [-5.513, 1.998, 6.229], [-11.269, 1.998, 6.229], [-2.593, 7.918, 6.335], [-8.348, 7.918, 6.335], [-2.593, 4.067, 6.335], [-8.348, 4.067, 6.335], [-11.211, 5.993, 6.01], [-5.456, 5.993, 6.01], [-3.128, 1.997, 6.313], [-8.883, 1.997, 6.313], [-4.534, 4.354, 7.431], [-10.289, 4.354, 7.431], [-4.534, 7.632, 7.431], [-10.289, 7.632, 7.431], [-1.828, 4.357, 8.133], [-7.583, 4.357, 8.133], [-1.828, 7.628, 8.133], [-7.583, 7.628, 8.133], [-0.276, 1.998, 8.465], [-6.031, 1.998, 8.465], [-3.182, 5.993, 9.084], [-8.938, 5.993, 9.084], [-5.693, 0.003, 9.065], [-11.448, 0.003, 9.065], [-5.693, 3.992, 9.065], [-11.448, 3.992, 9.065], [-2.555, 1.997, 9.221], [-8.31, 1.997, 9.221], [-5.532, 5.993, 9.666], [-11.287, 5.993, 9.666], [-4.026, 3.535, 10.206], [-9.781, 3.535, 10.206], [-4.026, 0.461, 10.206], [-9.781, 0.461, 10.206], [-1.145, 3.532, 10.806], [-6.903, 3.534, 10.8], [-1.156, 0.479, 10.79], [-6.903, 0.464, 10.8], [-2.637, 5.996, 11.339], [-8.402, 5.992, 11.313], [-5.466, 2.002, 11.826], [-11.202, 1.986, 11.818], [-2.832, 0.011, 11.905], [-8.601, -0.006, 11.91], [-2.84, 3.985, 11.913], [-8.598, 3.999, 11.909], [-0.262, 5.98, 11.958], [-6.026, 5.997, 11.955], [-3.139, 2.0, 12.47], [-8.852, 1.996, 12.463], [-4.644, 4.395, 12.965], [-10.39, 4.41, 12.977], [-4.618, 7.587, 12.997], [-10.436, 7.63, 12.897], [-1.714, 4.396, 13.623], [-7.43, 4.436, 13.594], [-1.723, 7.629, 13.627], [-7.39, 7.491, 13.577], [-0.264, 2.014, 14.12], [-6.031, 1.978, 14.152], [-3.028, 5.998, 14.706], [-8.792, 5.968, 14.777], [-5.682, 7.979, 14.692], [-11.402, 8.034, 14.69], [-5.677, 3.974, 14.694], [-11.426, 3.964, 14.717], [-2.592, 1.96, 14.684], [-8.357, 2.02, 14.684], [-5.334, 5.983, 15.231], [0.181, 6.019, 15.14], [-3.857, 3.622, 15.561], [-9.562, 3.726, 15.476], [-3.816, 0.298, 15.638], [-9.489, 0.207, 15.343], [-14.103, 5.012, 17.522], [-16.508, 5.967, 17.366], [-7.219, 4.519, 17.43], [-9.431, 5.75, 17.666], [-11.858, 6.37, 17.159], [-14.08, 7.677, 17.365], [-16.434, 8.65, 17.379], [-7.198, 7.201, 17.492], [-9.455, 8.372, 17.376], [-11.899, 9.129, 17.373], [-14.069, 2.373, 17.64], [-16.41, 3.34, 17.351], [-7.147, 9.866, 17.453], [-9.465, 3.102, 17.438], [-11.934, 3.744, 17.484], [-13.311, 3.744, 19.732], [-15.649, 4.742, 19.624], [-6.368, 3.217, 19.606], [-8.693, 4.293, 19.689], [-11.051, 5.224, 19.65], [-13.247, 6.443, 19.473], [-15.621, 7.362, 19.618], [-6.41, 5.858, 19.645], [-8.662, 7.027, 19.696], [-11.02, 7.902, 19.552], [-13.301, 9.04, 19.677], [-15.639, 2.055, 19.674], [-6.359, 8.55, 19.623], [-8.677, 9.65, 19.578], [-11.02, 2.574, 19.622], [-12.534, 2.402, 21.807], [-14.836, 3.467, 21.807], [-5.627, 1.869, 21.807], [-7.929, 2.935, 21.807], [-10.231, 4.0, 21.807], [-12.534, 5.066, 21.807], [-14.836, 6.131, 21.807], [-5.627, 4.533, 21.807], [-7.929, 5.598, 21.807], [-10.231, 6.664, 21.807], [-12.534, 7.729, 21.807], [-14.836, 8.795, 21.807], [-5.627, 7.196, 21.807], [-7.929, 8.262, 21.807], [-10.231, 9.327, 21.807], [-14.068, 4.888, 23.994], [-16.37, 5.954, 23.994], [-7.162, 4.355, 23.994], [-9.464, 5.421, 23.994], [-11.766, 6.486, 23.994], [-14.068, 7.552, 23.994], [-16.37, 8.617, 23.994], [-7.162, 7.019, 23.994], [-9.464, 8.084, 23.994], [-11.766, 9.15, 23.994], [-14.068, 2.224, 23.994], [-16.37, 3.29, 23.994], [-7.162, 9.682, 23.994], [-9.464, 2.757, 23.994], [-11.766, 3.823, 23.994]]}, "structure_relaxed_by_DFT": {"cell_angstrom": [[0.0, 7.991, 0.0], [-11.511, 0.0, 0.0], [0.0, 0.0, 29.494]], "elements": ["O", "O", "O", "O", "O", "O", "Ca", "Ca", "Zr", "Zr", "Zr", "Zr", "Ca", "Ca", "O", "O", "O", "O", "O", "O", "O", "O", "O", "O", "O", "O", "Ca", "Ca", "Zr", "Zr", "Zr", "Zr", "Ca", "Ca", "O", "O", "O", "O", "O", "O", "O", "O", "O", "O", "O", "O", "Ca", "Ca", "Zr", "Zr", "Zr", "Zr", "Ca", "Ca", "O", "O", "O", "O", "O", "O", "O", "O", "O", "O", "O", "O", "Ca", "Ca", "Zr", "Zr", "Zr", "Zr", "Ca", "Ca", "O", "O", "O", "O", "O", "O", "Rh", "Rh", "Rh", "Rh", "Rh", "Rh", "Rh", "Rh", "Rh", "Rh", "Rh", "Rh", "Rh", "Rh", "Rh", "Rh", "Rh", "Rh", "Rh", "Rh", "Rh", "Rh", "Rh", "Rh", "Rh", "Rh", "Rh", "Rh", "Rh", "Rh", "Rh", "Rh", "Rh", "Rh", "Rh", "Rh", "Rh", "Rh", "Rh", "Rh", "Rh", "Rh", "Rh", "Rh", "Rh", "Rh", "Rh", "Rh", "Rh", "Rh", "Rh", "Rh", "Rh", "Rh", "Rh", "Rh", "Rh", "Rh", "Rh", "Rh"], "positions_angstrom": [[-0.846, 3.932, 5.5], [-6.602, 3.932, 5.5], [-0.846, 0.064, 5.5], [-6.602, 0.064, 5.5], [-3.098, 5.993, 5.687], [-8.854, 5.993, 5.687], [-5.513, 1.998, 6.229], [-11.269, 1.998, 6.229], [-2.593, 7.918, 6.335], [-8.348, 7.918, 6.335], [-2.593, 4.067, 6.335], [-8.348, 4.067, 6.335], [-11.211, 5.993, 6.01], [-5.456, 5.993, 6.01], [-3.128, 1.997, 6.313], [-8.883, 1.997, 6.313], [-4.534, 4.354, 7.431], [-10.289, 4.354, 7.431], [-4.534, 7.632, 7.431], [-10.289, 7.632, 7.431], [-1.828, 4.357, 8.133], [-7.583, 4.357, 8.133], [-1.828, 7.628, 8.133], [-7.583, 7.628, 8.133], [-0.276, 1.998, 8.465], [-6.031, 1.998, 8.465], [-3.182, 5.993, 9.084], [-8.938, 5.993, 9.084], [-5.693, 0.003, 9.065], [-11.448, 0.003, 9.065], [-5.693, 3.992, 9.065], [-11.448, 3.992, 9.065], [-2.555, 1.997, 9.221], [-8.31, 1.997, 9.221], [-5.532, 5.993, 9.666], [-11.287, 5.993, 9.666], [-4.026, 3.535, 10.206], [-9.781, 3.535, 10.206], [-4.026, 0.461, 10.206], [-9.781, 0.461, 10.206], [-1.133, 3.514, 10.792], [-6.89, 3.534, 10.793], [-1.14, 0.481, 10.783], [-6.894, 0.477, 10.79], [-2.62, 5.996, 11.322], [-8.379, 5.998, 11.309], [-5.444, 2.005, 11.804], [-11.183, 1.98, 11.803], [-2.818, 0.011, 11.886], [-8.59, -0.001, 11.897], [-2.816, 3.99, 11.891], [-8.585, 4.001, 11.899], [-0.255, 6.005, 11.973], [-6.017, 5.991, 11.953], [-3.129, 2.001, 12.441], [-8.841, 2.004, 12.453], [-4.596, 4.423, 12.972], [-10.344, 4.471, 12.977], [-4.588, 7.561, 12.988], [-10.397, 7.608, 12.912], [-1.692, 4.397, 13.599], [-7.392, 4.446, 13.579], [-1.699, 7.63, 13.6], [-7.373, 7.508, 13.57], [-0.253, 2.024, 14.084], [-5.958, 1.986, 14.13], [-3.012, 6.007, 14.645], [-8.843, 5.986, 14.665], [-5.653, 7.979, 14.662], [-11.396, 8.053, 14.696], [-5.636, 3.99, 14.668], [-11.401, 3.967, 14.695], [-2.583, 1.982, 14.628], [-8.311, 2.01, 14.66], [-5.284, 5.99, 15.216], [0.172, 6.028, 15.141], [-3.82, 3.633, 15.599], [-9.529, 3.714, 15.43], [-3.797, 0.32, 15.63], [-9.486, 0.229, 15.321], [-14.123, 5.033, 17.46], [-16.52, 5.986, 17.347], [-7.232, 4.5, 17.406], [-9.428, 5.71, 17.576], [-11.851, 6.4, 17.175], [-14.097, 7.686, 17.313], [-16.434, 8.673, 17.377], [-7.213, 7.206, 17.449], [-9.483, 8.321, 17.344], [-11.884, 9.174, 17.38], [-14.104, 2.367, 17.557], [-16.437, 3.349, 17.373], [-7.192, 9.85, 17.426], [-9.5, 3.068, 17.379], [-11.956, 3.769, 17.422], [-13.339, 3.725, 19.686], [-15.663, 4.751, 19.587], [-6.401, 3.215, 19.568], [-8.735, 4.263, 19.642], [-11.066, 5.25, 19.596], [-13.301, 6.405, 19.475], [-15.642, 7.389, 19.584], [-6.436, 5.86, 19.599], [-8.714, 6.971, 19.649], [-11.051, 7.924, 19.534], [-13.343, 9.033, 19.619], [-15.656, 2.073, 19.639], [-6.399, 8.54, 19.581], [-8.717, 9.611, 19.555], [-11.033, 2.608, 19.588], [-12.574, 2.39, 21.757], [-14.876, 3.456, 21.757], [-5.668, 1.857, 21.757], [-7.97, 2.923, 21.757], [-10.272, 3.988, 21.757], [-12.574, 5.054, 21.757], [-14.876, 6.119, 21.757], [-5.668, 4.521, 21.757], [-7.97, 5.586, 21.757], [-10.272, 6.652, 21.757], [-12.574, 7.717, 21.757], [-14.876, 8.783, 21.757], [-5.668, 7.185, 21.757], [-7.97, 8.25, 21.757], [-10.272, 9.316, 21.757], [-14.109, 4.876, 23.944], [-16.411, 5.942, 23.944], [-7.202, 4.343, 23.944], [-9.505, 5.409, 23.944], [-11.807, 6.474, 23.944], [-14.109, 7.54, 23.944], [-16.411, 8.605, 23.944], [-7.202, 7.007, 23.944], [-9.505, 8.072, 23.944], [-11.807, 9.138, 23.944], [-14.109, 2.212, 23.944], [-16.411, 3.278, 23.944], [-7.202, 9.671, 23.944], [-9.505, 2.745, 23.944], [-11.807, 3.811, 23.944]]}, "run_times": ["search of a film's placings with PET-MAD (140 atoms): 144 s on 16 vCPUs (AMD EPYC).", "r²SCAN+rVV10 relaxation of a slab, 5 runs (60 to 140 atoms): 39 to 571 s each on 16 vCPUs (AMD EPYC).", "r²SCAN+rVV10 levels of a slab (140 atoms): 91 s on 16 vCPUs (AMD EPYC)."]}